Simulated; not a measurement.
{"formula": "VSb(SeO3)4", "space_group": "P2_1/c", "property": "band gap", "method": {"name": "HSE06, without phonons or spin–orbit coupling, but for the values that name the coupling", "program": "dft", "known_error": "In our tests on seven magnetic oxides of Ti or V, HSE06's gap was 0.9 to 2.2 eV wider than the measured one."}, "notes": ["The least direct gap is taken within one spin.", "Excitations within a partly filled d shell can absorb light far below this gap.", "That is with the moments along c, and is only an estimate, since a magnet's band edges may be other states in the two methods.", "Coordinates of k are in the reciprocal axes of the conventional cell.", "The remaining notes are on the crystal's structure and ground state.", "r²SCAN can choose the wrong magnetic order, or give one to a crystal that really has none."], "caution": "The crystal's structure or ground state is in some doubt; see the notes after the results.", "values": {"band_gap_eV": 2.86, "gap_type": "indirect", "valence_top_at": "zone-boundary point k = (0, 0.5, 0.5)", "conduction_bottom_at": "Γ", "least_direct_gap_eV": 3.01, "least_direct_gap_at": "Γ", "band_gap_with_spin_orbit_eV": 2.86}, "structure": {"cell": {"a": 8.05, "b": 8.091, "c": 8.108, "beta": 90.73}, "sites": [["V", "2a", 0, 0, 0], ["Sb", "2d", 0.5, 0, 0.5], ["Se", "4e", 0.1607, 0.1708, 0.3296], ["Se", "4e", 0.3252, 0.6664, 0.3337], ["O", "4e", 0.0285, 0.0351, 0.2413], ["O", "4e", 0.0339, 0.2408, 0.9674], ["O", "4e", 0.2463, 0.5362, 0.4701], ["O", "4e", 0.2592, 0.0277, 0.4664], ["O", "4e", 0.4661, 0.5328, 0.2409], ["O", "4e", 0.4741, 0.7415, 0.9631]], "relaxed_in": "r²SCAN", "starting_structure": "a calculated one from the Alexandria database"}, "ground_state": {"method": "r²SCAN", "program": "dft", "energy_above_hull_meV_per_atom": 0, "band_gap_eV": 1.03, "band_gap_with_spin_orbit_eV": 1.03, "magnetic_order": "ferromagnetic", "kind_of_order_is_decided_in_this_method": false}, "notes_on_the_results": {"notes": ["Both edges belong to the majority spin.", "Spin–orbit coupling doesn't change the gap in r²SCAN on this structure, and so is taken not to change HSE06's.", "The remaining notes are on the crystal's structure and ground state.", "The magnetic order is undecided, since the lowest states are too close to rank with confidence."]}, "run_times": {"this_property": ["HSE06 single point with band energies (36 atoms, 3×3×3 k-mesh, bands at 8 k-points, spin-polarised): 97 s on 32 vCPUs (AMD EPYC)."]}}